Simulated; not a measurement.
{"formula": "Zr8CO3", "space_group": "C2/m", "property": "Bader charges", "method": {"name": "r²SCAN, with Bader's analysis of an all-electron density by linearised augmented plane waves (LAPW), on the structure that was relaxed by PAW", "program": "The DFT code, after a first analysis in the DFT code", "known_error": "LAPW is used since a first analysis by PAW showed a very flat density between the atoms. There a small change of the density can create, remove or multiply the electrons outside the atoms, and the DFT code warns that even a small error or strain can change an atom's charge by over 1 e. We give no figure for LAPW's own error, and these values are for one functional, one volume and one k-mesh, and for its default basis. A larger basis can still change or remove a faint maximum."}, "notes": ["Sites are numbered by element in the order of the structure's list, and are given only where an element's atoms differ by 0.05 e or more.", "A Bader charge is not an oxidation state: in a salt it's usually smaller, and in an alloy it also counts how the atoms share the space.", "Our own script averages the atoms' charges, and gives any maximum of the density on a bond between two like atoms of a non-metal or metalloid to those atoms.", "Electrons between the atoms, as in an electride, count as an atom's unless the density has a maximum there."], "structure": {"cell": {"a": 10.484, "b": 6.582, "c": 7.734, "beta": 132.49}, "sites": [["Zr", "4i", 0.0388, 0, 0.3293], ["Zr", "4i", 0.4631, 0, 0.6664], ["Zr", "8j", 0.2071, 0.2469, 0.1643], ["C", "2a", 0, 0, 0], ["O", "2b", 0, 0.5, 0], ["O", "4f", 0.25, 0.25, 0.5]], "relaxed_in": "r²SCAN", "starting_structure": "a calculated one from the Alexandria database"}, "values": {"mean_charges_e": {"Zr": 0.87, "C": -2.21, "O": -1.5}, "charges_of_unlike_sites_e": {"Zr1": 1.06, "Zr2": 0.24, "Zr3": 1.08}, "mean_basin_volumes_Å3": {"Zr": 18.4, "C": 14.3, "O": 11.2}, "electrons_outside_the_atoms_per_formula_unit": 0.23}, "ground_state": {"method": "r²SCAN", "program": "dft", "energy_above_hull_meV_per_atom": 68, "magnetic_order": "none"}, "notes_on_the_results": {"notes": ["The density has maxima away from the nuclei, whose 0.23 electrons per formula unit belong to no atom.", "Those maxima are faint: on the way to a nearby nucleus the density falls by at most 0.34%. The charges of a formula unit's atoms add up to the electrons outside the atoms, and so depend on them too.", "No other run in this record confirms LAPW's figures."]}, "run_times": {"this_property": ["r²SCAN single point with Bader charges (12 atoms, 448 k-points): 18 s on 16 vCPUs (AMD EPYC).", "r²SCAN all-electron LAPW single point with Bader charges (12 atoms, 448 k-points): 2.7 min on 4 vCPUs (Intel Xeon).", "Together these used 16 vCPU-minutes."]}}